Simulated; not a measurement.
{"formula": "Y5Sc4Pd4", "space_group": "I4/m", "property": "a calculation that gave no result", "of": {"calculation": "magnetocrystalline anisotropy", "settings": {"functional": "r2SCAN", "self-consistent": false}}, "method": {"name": "magnetocrystalline anisotropy, for the crystal as relaxed in r²SCAN", "program": "dft"}, "caution": "The crystal's structure or ground state is in some doubt; see the notes after the results.", "structure": {"cell": {"a": 13.014, "c": 3.708}, "sites": [["Y", "2a", 0, 0, 0], ["Y", "8h", 0.3021, 0.3671, 0], ["Sc", "8h", 0.1227, 0.5742, 0], ["Pd", "8h", 0.0446, 0.2335, 0]], "relaxed_in": "r²SCAN", "starting_structure": "a calculated one from the Alexandria database"}, "ground_state": {"method": "r²SCAN", "program": "dft", "energy_above_hull_meV_per_atom": 57, "magnetic_order": "antiferromagnetic"}, "notes_on_the_results": {"notes": ["The anisotropy is not settled, since the spins' response to spin–orbit coupling could not be solved.", "The remaining notes are on the crystal's structure and ground state.", "DFT often gives a metal weak moments that the real one lacks, so this one's may not be real.", "In its magnetic order, a distortion shifts atoms by up to 0.04 Å, which is averaged out in the structure that is given."]}, "run_times": {"this_calculation": ["r²SCAN single point with force-theorem magnetic anisotropy, stopped by an error (13 atoms, 135 k-points, spin-polarised): 15 min on 16 vCPUs (Intel Xeon)."]}}